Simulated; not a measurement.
{"formula": "Gd2W4O15", "space_group": "P-1", "property": "surface energy and band edges", "of": {"face": "(0 0 1)", "termination": "2 O, with 2 W at 1.73 Å beneath it as cut"}, "method": {"name": "r²SCAN on a slab, with HSE06 for the band edges that are marked so", "program": "dft", "known_error": "Magnets with a gap are untested, and on ten faces of other crystals ionisation energies were on average 0.8 eV too low in r²SCAN and 0.4 eV off in HSE06, and up to 1.7 and 1.1 too low."}, "notes": ["The slab was started in the crystal's magnetic order, and no other was tried at the face.", "The band edges are the crystal's own, and leave out the face's states in the gap.", "The moments are sizes, for each element's outermost atoms, however deep those lie. Each is within a sphere whose radius is about 0.4 of its atom's shortest bond, so a change in that bond at the face changes the value by that alone.", "The cut isn't flat, but goes round some atoms.", "The cut breaks 7.5 Gd–O (2.32 to 2.36 Å) bonds per nm², for the two new faces together.", "The slab's atoms weren't shaken in DFT, so any distortion that orders the orbitals at the face may have been missed. In our tests with a U on six faces whose ions have a choice of orbitals, shaking lowered two surface energies, by 12 and 23%.", "The slab is bare and stoichiometric. A learned potential (PET-OMat, with Tb for Gd) chose its cut and starting positions, from which r²SCAN relaxed it, with its middle held. A reconstruction may have been missed.", "The values leave out spin–orbit coupling.", "The remaining notes are on the crystal's structure and ground state.", "In a wide-gap oxide of Ti, V, Nb, Ta, Mo or W, the gap in r²SCAN is typically 0 to 15% below the measured edge of absorption, by our tests.", "r²SCAN can choose the wrong magnetic order, or give one to a crystal that really has none."], "caution": "The crystal's structure or ground state is in some doubt; see the notes after the results.", "structure": {"cell": {"a": 7.188, "b": 7.486, "c": 11.753, "alpha": 89.46, "beta": 83.36, "gamma": 83.78}, "sites": [["Gd", "2i", 0.1732, 0.0963, 0.2213], ["Gd", "2i", 0.2582, 0.5868, 0.78], ["W", "2i", 0.0666, 0.7662, 0.4811], ["W", "2i", 0.2206, 0.5816, 0.1274], ["W", "2i", 0.2715, 0.0813, 0.872], ["W", "2i", 0.4101, 0.3328, 0.4586], ["O", "2i", 0.0729, 0.4106, 0.181], ["O", "2i", 0.0882, 0.7338, 0.6296], ["O", "2i", 0.1164, 0.9684, 0.4054], ["O", "2i", 0.155, 0.9031, 0.8167], ["O", "2i", 0.1473, 0.7973, 0.1876], ["O", "2i", 0.1744, 0.2711, 0.5424], ["O", "2i", 0.1983, 0.1131, 0.0195], ["O", "2i", 0.1987, 0.578, 0.4135], ["O", "2i", 0.213, 0.6013, 0.9787], ["O", "2i", 0.2279, 0.2897, 0.8011], ["O", "2i", 0.3737, 0.2452, 0.324], ["O", "2i", 0.4202, 0.5021, 0.5998], ["O", "2i", 0.453, 0.5098, 0.1538], ["O", "2i", 0.4251, 0.827, 0.496], ["O", "2i", 0.4851, -0.0125, 0.1493]], "relaxed_in": "r²SCAN", "starting_structure": "a calculated one from the Materials Project", "slab": {"atoms": 84, "thickness_A": 23.3, "surface_cell": {"a": 7.19, "b": 7.49, "gamma": 83.8}}}, "values": {"surface_energy_J_per_m2": 0.54, "ionisation_energy_eV": 9.55, "electron_affinity_eV": 5.49, "ionisation_energy_hse06_eV": 10.36, "electron_affinity_hse06_eV": 5.19, "gap_at_face_eV": 3.58, "filled_surface_states_above_valence_top_eV": 0.47, "tensile_surface_stress_averaged_over_directions_N_per_m": 1.6, "outer_atoms_move_out_from_slab_middle_A": {"O": 0.06}, "moment_within_spheres_of_topmost_atoms_μB": {"Gd": 6.86}, "their_moment_within_spheres_in_the_crystal_μB": {"Gd": 6.87}}, "ground_state": {"method": "r²SCAN", "program": "dft", "energy_above_hull_meV_per_atom": 29, "magnetic_order": "antiferromagnetic", "kind_of_order_is_decided_in_this_method": false}, "notes_on_the_results": {"notes": ["The remaining notes are on the crystal's structure and ground state.", "The crystal's relaxation moved far from the starting structure.", "The magnetic order is undecided, since the lowest states are too close to rank with confidence."]}, "run_times": {"this_property": ["The learned potential PET-OMat, first guess at the structure, which DFT may not use (42 atoms): 17 s on 4 vCPUs (AMD EPYC).", "The learned potential PET-OMat, screening and relaxations of candidate slabs, 4 runs: from 4.0 min (at most 96 atoms, 1 face) to 21 min (at most 200 atoms, 7 faces) on 16 vCPUs, summing to 43 min.", "r²SCAN relaxation in a fixed cell, 5 runs (spin-polarised, cell with vacuum): from 2.8 min (42 atoms, 9 k-points, 9 steps) to 13 min (84 atoms, 6 k-points, 18 steps) on 16 vCPUs (Intel Xeon), summing to 42 min.", "r²SCAN single point, 12 runs (spin-polarised): from 23 s (42 atoms, 4 k-points, cell with vacuum) to 6.6 min (42 atoms, 360 k-points) on 16 vCPUs, summing to 27 min.", "r²SCAN single point (126 atoms, 40 k-points, spin-polarised, cell with vacuum): 30 min on 32 vCPUs (Intel Xeon).", "r²SCAN single point with band energies, 4 runs (spin-polarised): from 34 s (42 atoms, 12 k-points, bands at 1 k-point) to 11 min (126 atoms, 6 k-points, bands at 17 k-points, cell with vacuum) on 16 vCPUs, summing to 15 min.", "HSE06 single point with band energies (42 atoms, 12 k-points, bands at 6 k-points, spin-polarised): 3.6 min on 32 vCPUs (Intel Xeon).", "HSE06 single point, 2 runs (4 k-points, spin-polarised, cell with vacuum): 5.2 min (42 atoms) and 11 min (84 atoms) on 16 vCPUs (Intel Xeon).", "Together these used 56 vCPU-hours.", "These runs were for 4 cuts of its faces together."]}}